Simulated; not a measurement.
{"formula": "HgInAlTe4", "space_group": "I-4", "property": "relaxed structure and formation energy", "method": {"name": "r²SCAN+rVV10", "program": "dft"}, "notes": ["A learned potential took the relaxation's first steps, and DFT finished it. No distortion of lower symmetry was looked for, except any that an order of spins or orbitals brings, so the crystal may be unstable against one.", "The values with spin–orbit coupling rest on a further run, with no atom moved. All the others leave it out.", "The hull is built from a list of measured and predicted phases of these elements, in the same method. Most of those were relaxed by a learned potential and then loosely by DFT, which in a few left the potential's cell as it was.", "Our list of phases has no other structure of this formula, so none was compared.", "The gap in r²SCAN+rVV10 is typically 20 to 30% too narrow, by our tests.", "With spin–orbit coupling a gap in r²SCAN+rVV10 is usually too narrow, so it needn't be nearer the real one than the gap without."], "structure": {"cell": {"a": 6.186, "c": 12.236}, "sites": [["Hg", "2a", 0, 0, 0], ["In", "2c", 0, 0.5, 0.25], ["Al", "2b", 0, 0, 0.5], ["Te", "8g", 0.2089, 0.2609, 0.6329]], "relaxed_in": "r²SCAN+rVV10", "before_relaxation": {"source": "a calculated one, made by putting other elements into a structure from the Materials Project or the Crystallography Open Database and relaxing it with the learned potential PET-OMat", "space_group": "I-4", "cell": {"a": 6.294, "c": 12.49}, "sites": [["Hg", "2a", 0, 0, 0], ["In", "2c", 0, 0.5, 0.25], ["Al", "2b", 0, 0, 0.5], ["Te", "8g", 0.21, 0.2577, 0.6318]]}}, "values": {"formation_energy_eV_per_atom": -0.419, "energy_above_hull_meV_per_atom": 0, "cohesive_energy_eV_per_atom": 2.87, "band_gap_eV": 1.42, "gap_is_direct": true, "least_direct_gap_eV": 1.42, "density_g_per_cm3": 6.05, "volume_Å3_per_atom": 33.44, "magnetic_order": "none", "formation_energy_with_spin_orbit_eV_per_atom": -0.418, "band_gap_with_spin_orbit_eV": 1.16, "least_direct_gap_with_spin_orbit_eV": 1.16, "dimensions_of_bonding": 3, "is_polar": false, "nearest_neighbours_Å": {"Al–Te": 2.63, "In–Te": 2.81, "Hg–Te": 2.84}, "neighbours": {"Hg": "4 Te at 2.84 Å [HgTe₄ tetrahedron]", "In": "4 Te at 2.81 Å [InTe₄ tetrahedron, angles 105 to 119°]", "Al": "4 Te at 2.63 Å [AlTe₄ tetrahedron, angles 104 to 112°]", "Te": "1 Al at 2.63 Å, 1 In at 2.81 Å and 1 Hg at 2.84 Å"}, "lowest_mixture_of_other_formulas": [{"formula": "HgAl2Te4", "space_group": "I-4", "share_of_atoms": 0.5, "formation_energy_eV_per_atom": -0.455, "structure_is_from": "the Materials Project"}, {"formula": "HgIn2Te4", "space_group": "I-4", "share_of_atoms": 0.5, "formation_energy_eV_per_atom": -0.376, "structure_is_from": "the Materials Project"}], "energy_above_that_mixture_meV_per_atom": -3}, "notes_on_the_results": {"notes": ["Through its 4 Te, Hg shares corners with 4 In and 4 Al. Through its 4 Te, In shares corners with 4 Hg and 4 Al. Through its 4 Te, Al shares corners with 4 Hg and 4 In.", "The formation energy is relative to solid Hg, fcc In, fcc Al and trigonal Te.", "The relaxed crystal is itself among the listed phases, one from OQMD.", "No moments survive from a start with parallel spins.", "The band gap is direct, at Γ."], "on_the_method": {"known_error": "On compounds with a large volume per atom in our tests, it missed measured formation enthalpies by 0.06 eV per atom and volumes by 1.7% on average. Its competing phases and elements may have used any of our builds. Put on one zero, their energies agreed within 0.13 meV per atom in nine of ten, but about one magnetic run in fifty ended in another state."}}, "run_times": {"relaxation_and_ground_state": ["r²SCAN+rVV10 single point, 3 runs (7 atoms): from 8 s (32 k-points) to 18 s (200 k-points) on 4 vCPUs (Intel Xeon), summing to 39 s.", "r²SCAN+rVV10 relaxation (7 atoms, 36 k-points, 7 steps): 19 s on 4 vCPUs (Intel Xeon).", "r²SCAN+rVV10 single point with band energies, 2 runs (7 atoms, 36 k-points): 11 s (bands at 24 k-points) and 27 s (bands at 62 k-points) on 4 vCPUs (Intel Xeon).", "r²SCAN+rVV10+SOC single point with band energies, 2 runs (7 atoms, 32 k-points): 7 s (bands at 9 k-points) and 14 s (with a search for the band edges over many further k-points) on 16 vCPUs.", "Together these used 12 vCPU-minutes."]}}